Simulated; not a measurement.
{"formula": "NaBaP3O9", "space_group": "P2_12_12_1", "property": "relaxed structure and ground state", "method": {"name": "r²SCAN", "program": "dft", "in_general": "The crystal is relaxed with density functional theory in a plane-wave PAW code, using r²SCAN, a meta-GGA functional, with spin. DFT starts from a learned potential's guess (PET-MAD or PET-OMat) where that lies near the starting structure, and from the starting structure too where the guess goes far. A few collinear magnetic orders are tried wherever a moment survives, and the relaxation keeps the starting symmetry unless such an order lowers it. All this is at 0 K, for perfectly ordered crystals, without zero-point energy, spin–orbit coupling, a Hubbard U or long-range dispersion forces."}, "structure": {"cell": {"a": 5.773, "b": 11.09, "c": 12.32}, "sites": [["Na", "4a", 0.102, 0.0245, 0.3647], ["Ba", "4a", 0.0965, 0.3925, 0.4176], ["P", "4a", 0.09, 0.2996, 0.6854], ["P", "4a", 0.1022, 0.6512, 0.6438], ["P", "4a", 0.115, 0.9121, 0.6292], ["O", "4a", 0.0106, 0.0611, 0.9275], ["O", "4a", 0.0218, 0.999, 0.5481], ["O", "4a", 0.0846, 0.1805, 0.7593], ["O", "4a", 0.0816, 0.4028, 0.7766], ["O", "4a", 0.1062, 0.7785, 0.58], ["O", "4a", 0.1224, 0.8038, 0.8846], ["O", "4a", 0.1576, 0.062, 0.1807], ["O", "4a", 0.169, 0.3741, 0.1943], ["O", "4a", 0.1845, 0.6931, 0.1271]], "relaxed_in": "r²SCAN", "starting_structure": "a measured one from the Crystallography Open Database", "before_relaxation": {"space_group": "P2_12_12_1", "cell": {"a": 5.785, "b": 11.055, "c": 12.278}, "sites": [["Na", "4a", 0.1016, 0.0236, 0.3643], ["Ba", "4a", 0.0985, 0.392, 0.4193], ["P", "4a", 0.0905, 0.2992, 0.6863], ["P", "4a", 0.1043, 0.6526, 0.6424], ["P", "4a", 0.1152, 0.9134, 0.629], ["O", "4a", 0.0069, 0.0623, 0.9303], ["O", "4a", 0.0216, 0.9992, 0.5478], ["O", "4a", 0.0799, 0.1804, 0.7622], ["O", "4a", 0.085, 0.4043, 0.7769], ["O", "4a", 0.1114, 0.7794, 0.5791], ["O", "4a", 0.1168, 0.8027, 0.8846], ["O", "4a", 0.1548, 0.0595, 0.1807], ["O", "4a", 0.1622, 0.3703, 0.1937], ["O", "4a", 0.18, 0.6929, 0.1306]]}}, "values": {"volume_Å3_per_atom": 14.08, "density_g_per_cm3": 3.35, "formation_energy_eV_per_atom": -2.626, "cohesive_energy_eV_per_atom": 5.4, "band_gap_eV": 6.32, "least_direct_gap_eV": 6.32, "magnetic_order": "none"}, "measured": ["Measured at an unlisted temperature: a = 5.785 Å, b = 11.055 Å and c = 12.278 Å (Martin and Mitschler, Acta Crystallographica B 28, 2348, 1972; COD 2107409). The relaxed volume is 0.5% larger. In the measured cell, the relaxed fractional coordinates put every atom within 0.06 Å of its measured place."], "notes_on_the_results": {"notes": ["Relaxed NaBaP₃O₉: space group P2_12_12_1, 56 atoms in the primitive cell, 14.08 Å³ per atom, 3.35 g/cm³", "Neighbours: Na has 6 O at 2.32 to 2.55 Å [NaO₆ octahedron, angles 72 to 114°; 1 more O at 3.18 Å]. Ba has 8 O at 2.67 to 3.03 Å [1 more O at 3.41 Å]. P1, P2 and P3 have 4 O at 1.48 to 1.64 Å. O1, O2, O7 and O8 have 1 P at 1.48 to 1.49 Å, 1 Na at 2.32 to 2.55 Å and 1 Ba at 2.67 to 2.79 Å. O3, O4 and O5 have 2 P at 1.60 to 1.64 Å (124 to 129° apart). O6 and O9 have 1 P at 1.49 to 1.50 Å, 1 Na at 2.49 to 2.50 Å and 2 Ba at 2.75 to 3.03 Å. The shortest Na–Ba distance is 3.94 Å.", "Formation energy: −2.626 eV per atom, from bcc Na (space group Im-3m), bcc Ba (space group Im-3m), black P (space group Cmce; measured enthalpies usually start from red P or else from white P, which lies higher) and O₂ molecules.", "Magnetism: no moments survive from a start with parallel spins.", "Band gap (r²SCAN): 6.32 eV, direct, at Γ. The valence bands are as high at a point near k = (0.38, 0.17, 0.06), to within 0.01 eV. Here k is in the reciprocal axes of the conventional cell."]}, "run_times": {"this_calculation": ["The learned potential PET-MAD, first guess at the structure, which DFT may not use (56 atoms): 19 s on 4 vCPUs (AMD EPYC).", "r²SCAN single point, 2 runs (56 atoms): 25 s (12 k-points, spin-polarised) and 26 s (60 k-points) on 16 vCPUs (AMD EPYC).", "r²SCAN relaxation (56 atoms, 12 k-points, 7 steps): 28 s on 16 vCPUs (AMD EPYC).", "r²SCAN single point with band energies, 2 runs (56 atoms, 12 k-points): 48 s (bands at 51 k-points) and 48 s (bands at 27 k-points) on 16 vCPUs.", "Together these used 48 vCPU-minutes."]}}